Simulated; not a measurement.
{"formula": "Li2ZnGeF6", "space_group": "R3", "property": "relaxed structure and formation energy", "method": {"name": "r²SCAN", "program": "dft", "known_error": "On oxides and halides in our tests, it missed measured formation enthalpies by 0.07 eV per atom and volumes by 1% on average. Its competing phases and elements may have used any of our builds. Put on one zero, their energies agreed within 0.13 meV per atom in nine of ten, but about one magnetic run in fifty ended in another state."}, "notes": ["A learned potential took the relaxation's first steps, and DFT finished it. No distortion of lower symmetry was looked for, except any that an order of spins or orbitals brings, so the crystal may be unstable against one.", "The hull is built from a list of measured and predicted phases of these elements, in the same method. Most of those were relaxed by a learned potential and then loosely by DFT, which in a few left the potential's cell as it was.", "A label such as Li1 counts that element's sites, in the structure's order.", "The formation energy is relative to bcc Li, hcp Zn, diamond Ge and F₂ molecules.", "Our list of phases has no other structure of this formula, so none was compared.", "The gap of a halide in r²SCAN is typically 25 to 35% too narrow, by our tests."], "values": {"formation_energy_eV_per_atom": -2.611, "energy_above_hull_meV_per_atom": 136, "cohesive_energy_eV_per_atom": 3.99, "band_gap_eV": 4.28, "gap_is_direct": false, "least_direct_gap_eV": 4.48, "density_g_per_cm3": 3.99, "volume_Å3_per_atom": 11.06, "magnetic_order": "none", "dimensions_of_bonding": 3, "is_polar": true, "nearest_neighbours_Å": {"Li–F": 1.87, "Zn–F": 2.05, "Ge–F": 2.16}, "neighbours": {"Li1": "6 F (3 at 2.04 and 3 at 2.05 Å) [LiF₆ octahedron, angles 79 to 102°]", "Li2": "6 F (3 at 1.87 and 3 at 2.22 Å) [LiF₆ octahedron, uneven bonds, angles 77 to 104°]", "Zn": "6 F (3 at 2.05 and 3 at 2.06 Å) [ZnF₆ octahedron, angles 79 to 101°]", "Ge": "6 F (3 at 2.16 and 3 at 2.29 Å) [GeF₆ octahedron, angles 80 to 107°]", "F1": "2 Li at 2.04 and 2.22 Å, 1 Zn at 2.06 Å and 1 Ge at 2.16 Å", "F2": "2 Li at 1.87 and 2.05 Å, 1 Zn at 2.05 Å and 1 Ge at 2.29 Å"}, "shortest_distances_of_other_pairs_Å": {"Li–Zn": 2.79, "Li–Ge": 2.98, "Li–Li": 3.74, "Zn–Ge": 3.77}, "lowest_mixture_of_other_formulas": [{"formula": "Li2GeF6", "space_group": "P4_2/mnm", "share_of_atoms": 0.45, "formation_energy_eV_per_atom": -2.968, "structure_is_from": "the Materials Project"}, {"formula": "ZnF2", "space_group": "P4_2/mnm", "share_of_atoms": 0.3, "formation_energy_eV_per_atom": -2.591, "structure_is_from": "the Materials Project"}, {"formula": "LiF", "space_group": "Fm-3m", "share_of_atoms": 0.2, "formation_energy_eV_per_atom": -3.171, "structure_is_from": "the Materials Project"}, {"formula": "Ge", "share_of_atoms": 0.05}], "energy_above_that_mixture_meV_per_atom": 136}, "structure": {"cell": {"a": 5.265, "c": 13.821}, "sites": [["Li", "3a", 0, 0, 0], ["Li", "3a", 0, 0, 0.4911], ["Zn", "3a", 0, 0, 0.2017], ["Ge", "3a", 0, 0, 0.7067], ["F", "9b", -0.0001, 0.305, 0.6022], ["F", "9b", 0.0215, 0.606, 0.7676]], "relaxed_in": "r²SCAN", "before_relaxation": {"source": "a calculated one from the Alexandria database", "space_group": "R3", "cell": {"a": 5.337, "c": 14.318}, "sites": [["Li", "3a", 0, 0, 0], ["Li", "3a", 0, 0, 0.4979], ["Zn", "3a", 0, 0, 0.2051], ["Ge", "3a", 0, 0, 0.7095], ["F", "9b", 0.0011, 0.3147, 0.6037], ["F", "9b", 0.0233, 0.6276, 0.7731]]}}, "notes_on_the_results": {"notes": ["Through its 6 F, Li1 shares a face with 1 Zn, edges with 3 Ge, and corners with 6 Li (Li–F–Li 132 to 145°) and 3 Zn. Through its 6 F, Li2 shares a face with 1 Ge, edges with 3 Zn, and corners with 6 Li (Li–F–Li 132 to 145°) and 3 Ge. Through its 6 F, Zn shares a face with 1 Li, edges with 3 Li, and corners with 3 Li and 6 Ge. Through its 6 F, Ge shares a face with 1 Li, edges with 3 Li, and corners with 3 Li and 6 Zn.", "No moments survive from a start with parallel spins.", "The band gap is indirect, from the zone-boundary point k = (0, 0.5, 1) to the zone-boundary point k = (0, 0, 1.5). The least direct gap lies at the zone-boundary point k = (0, 0, 1.5). Here k is in the reciprocal axes of the conventional cell."]}, "run_times": {"relaxation_and_ground_state": ["The learned potential PET-MAD, first guess at the structure, which DFT may not use (10 atoms): 19 s on 4 vCPUs (AMD EPYC).", "r²SCAN single point, 2 runs (10 atoms): 8 s (98 k-points, spin-polarised) and 12 s (7×7×7 k-mesh) on 4 vCPUs (Intel Xeon).", "r²SCAN relaxation (10 atoms, 98 k-points, 8 steps): 17 s on 4 vCPUs (Intel Xeon).", "r²SCAN single point with band energies, 3 runs (10 atoms, 98 k-points): from 9 s (bands at 13 k-points) to 20 s (bands at 92 k-points) on 4 vCPUs (Intel Xeon), summing to 39 s.", "Together these used 6.3 vCPU-minutes."]}}